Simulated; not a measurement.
{"formula": "MgO", "space_group": "Fm-3m", "property": "sound speeds, the Debye temperature, and rough estimates of the thermal conductivity", "method": {"name": "Christoffel's equation for sound, starting from the crystal as relaxed in optB86b-vdW", "program": "VASP 6.6.1", "run_in": "optB86b-vdW", "by_quantity": ["Debye temperature, longitudinal speed of sound, transverse speed of sound: optB86b-vdW, from the elastic constants"], "in_general": "The elastic constants, from strained cells in the ground state's own method, give the speeds and the Debye temperature. Cahill's model gives the conductivity of a glass, and Slack's formula a rough one for the crystal, with no scattering calculated and the anharmonicity guessed from Poisson's ratio. In our test on 51 measured crystals, with r²SCAN's elastic constants, Slack's was typically off by a factor of 2.6, either way. The ground state's own program gives the stresses. Our own scripts fit the elastic constants to them, and apply the published formulas."}, "structure": {"cell": {"a": 4.228}, "sites": [["Mg", "4a", 0, 0, 0], ["O", "4b", 0.5, 0.5, 0.5]], "relaxed_in": "optB86b-vdW", "starting_structure": "a measured one from the Crystallography Open Database"}, "values": {"longitudinal_sound_speed_of_a_polycrystal_in_km/s": 9.57, "shear_sound_speed_of_a_polycrystal_in_km/s": 5.97, "Debye_mean_of_the_sound_speeds_in_km/s": 6.56, "highest_sound_speed_in_any_direction_in_km/s": 9.95, "lowest_sound_speed_in_any_direction_in_km/s": 5.35, "acoustic_impedance_of_a_polycrystal_in_MRayl": 33.9, "Debye_temperature_from_the_elastic_constants_in_K": 924, "least_lattice_thermal_conductivity_at_300_K_by_Cahill's_model_in_W/(m_K)": 1.71, "lattice_thermal_conductivity_at_300_K_by_Slack's_formula_in_W/(m_K)": 158.5}, "notes_on_the_results": {"notes": ["Sound, from the elastic constants by VASP's optB86b-vdW: in a polycrystal 9.57 km/s lengthwise and 5.97 in shear, from a bulk modulus of 156 GPa, a shear modulus of 126 GPa and a density of 3.54 g/cm³. Its acoustic impedance is 33.9 MRayl.", "The three waves' speeds in km/s are 9.06, 6.43 and 6.43 along a. Over all directions they range from 5.35 to 9.95.", "Debye temperature: 924 K, from a mean speed of 6.56 km/s, which is over the single crystal's directions and weights the slowest waves most.", "Cahill's model gives 1.71 W/(m K) at 300 K for the conductivity that its lattice would have as a glass, which is roughly the least that it could have.", "Slack's formula gives 160 W/(m K) at 300 K, for 2 atoms in the primitive cell and a Grüneisen parameter of 1.22, which is only guessed from Poisson's ratio, 0.18. No scattering of phonons was calculated."]}, "run_times": {"this_calculation": ["The learned potential PET-OMat, finite-difference Hessian to precondition DFT's relaxation, 2 runs (2 atoms): 1 s each on 4 vCPUs (AMD EPYC).", "VASP, optB86b-vdW relaxation in a fixed cell for the elastic constants, 2 runs (2 atoms, 10×10×10 k-mesh, 1 step): 14 to 20 s each on 16 vCPUs.", "Together these used 9.2 vCPU-minutes."]}}